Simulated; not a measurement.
{"formula": "BaSr2PbO5", "space_group": "Immm", "property": "Bader charges", "method": {"name": "r²SCAN, with Bader's analysis of the density", "program": "our DFT code", "known_error": "In our tests on over 100 crystals, our DFT code's and VASP's mean charges of an element differed by 0.01 e in the median, and by about 0.3 e at most, in perchlorates, where our DFT code's match a calculation with all the electrons."}, "notes": ["Sites are numbered by element in the order of the structure's list, and are given only where an element's atoms differ by 0.05 e or more.", "A Bader charge is not an oxidation state: in a salt it's usually smaller, and in an alloy it also counts how the atoms share the space.", "Our own script averages the atoms' charges, and gives any maximum of the density on a bond between two like atoms of a non-metal or metalloid to those atoms.", "The values leave out spin–orbit coupling.", "The remaining notes are on the crystal's structure and ground state.", "The gap in r²SCAN is typically 20 to 30% too narrow, by our tests."], "structure": {"cell": {"a": 4.177, "b": 6.121, "c": 12.033}, "sites": [["Ba", "2a", 0, 0, 0], ["Sr", "4j", 0.5, 0, 0.2857], ["Pb", "2c", 0.5, 0.5, 0], ["O", "2d", 0.5, 0, 0.5], ["O", "8l", 0, 0.2435, 0.3669]], "relaxed_in": "r²SCAN", "starting_structure": "a calculated one from the Alexandria database"}, "values": {"mean_charges_e": {"Ba": 1.58, "Sr": 1.57, "Pb": 2.08, "O": -1.36}, "charges_of_unlike_sites_e": {"O1": -1.31, "O2": -1.38}, "mean_basin_volumes_Å3": {"Ba": 26.3, "Sr": 17.4, "Pb": 12.8, "O": 16.0}}, "ground_state": {"method": "r²SCAN", "program": "our DFT code", "energy_above_hull_meV_per_atom": 47, "magnetic_order": "none"}, "run_times": {"this_property": ["Our DFT code, r²SCAN single point with Bader charges (9 atoms, 243 k-points): 17 s on 4 vCPUs (Intel Xeon)."]}}